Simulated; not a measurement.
{"formula": "HoPSeS3", "space_group": "P-1", "property": "relaxed structure and formation energy", "method": {"name": "r²SCAN+rVV10", "program": "our DFT code", "known_error": "On layered crystals in our tests, it missed measured formation enthalpies by 0.08 eV per atom and volumes by 1.9% on average. Its competing phases and elements may have used any of our builds. Put on one zero, their energies agreed within 0.13 meV per atom in nine of ten, but about one magnetic run in fifty ended in another state."}, "notes": ["The hull is built from a list of measured and predicted phases of these elements, in the same method. Most of those were relaxed by a learned potential and then loosely by DFT, which in a few left the potential's cell as it was.", "A label such as S1 counts that element's sites, in the structure's order.", "Our list of phases has no other structure of this formula, so none was compared.", "Ho is calculated as trivalent, with its 4f electrons held in the core, so their moment and levels are left out. Its PAW file is pslibrary's, regenerated with an added f projector that was set by agreement with VASP.", "Holding 4f in the core leaves false steps in formation energy from one lanthanide to the next. The energy above the hull mostly cancels these steps. A frozen 4f shell overstates the lanthanides' contraction. In our r²SCAN tests against measured cells, insulators' volumes were typically 2% too large with Pr or Nd and 1 to 2% too small with Dy to Tm, against 0.5% too large with Y, La or Lu.", "The gap in r²SCAN+rVV10 is typically 20 to 30% too narrow, by our tests."], "structure": {"cell": {"a": 6.425, "b": 6.538, "c": 7.001, "alpha": 87.18, "beta": 87.73, "gamma": 82.81}, "sites": [["Ho", "2i", 0.2065, 0.2074, 0.0607], ["P", "2i", 0.3015, 0.7584, 0.7994], ["Se", "2i", 0.4247, 0.2652, 0.3896], ["S", "2i", 0.0878, 0.0153, 0.7438], ["S", "2i", 0.1184, 0.5239, 0.774], ["S", "2i", 0.3848, 0.7744, 0.0803]], "relaxed_in": "r²SCAN+rVV10", "before_relaxation": {"source": "a calculated one from the Open Quantum Materials Database", "space_group": "P-1", "cell": {"a": 6.496, "b": 6.593, "c": 7.723, "alpha": 88.01, "beta": 87.06, "gamma": 82.3}, "sites": [["Ho", "2i", 0.2051, 0.2076, 0.0556], ["P", "2i", 0.3042, 0.757, 0.8169], ["Se", "2i", 0.4184, 0.2668, 0.3564], ["S", "2i", 0.0887, 0.0113, 0.7652], ["S", "2i", 0.1265, 0.5217, 0.795], ["S", "2i", 0.3844, 0.7787, 0.0715]]}}, "values": {"formation_energy_eV_per_atom": -1.159, "energy_above_hull_meV_per_atom": 7, "band_gap_eV": 1.82, "gap_is_direct": false, "least_direct_gap_eV": 1.92, "density_g_per_cm3": 4.23, "volume_Å3_per_atom": 24.27, "magnetic_order_without_4f_moments": "none", "dimensions_of_bonding": 2, "is_polar": false, "nearest_neighbours_Å": {"P–S": 2.06, "P–Se": 2.15, "Ho–S": 2.78}, "neighbours": {"Ho": "6 S at 2.78 to 2.92 Å and 1 Se at 2.81 Å", "P": "3 S (2 at 2.06 and 1 at 2.07 Å) and 1 Se at 2.15 Å", "Se": "1 P at 2.15 Å and 1 Ho at 2.81 Å", "S1": "1 P at 2.06 Å and 2 Ho at 2.78 and 2.80 Å", "S2": "1 P at 2.06 Å and 2 Ho at 2.81 and 2.83 Å", "S3": "1 P at 2.07 Å and 2 Ho at 2.78 and 2.92 Å"}, "lowest_mixture_of_other_formulas": [{"formula": "HoPS4", "space_group": "I4_1/acd", "share_of_atoms": 0.75, "formation_energy_eV_per_atom": -1.227, "structure_is_from": "the Materials Project"}, {"formula": "HoPSe4", "space_group": "P-1", "share_of_atoms": 0.25, "formation_energy_eV_per_atom": -0.982, "structure_is_from": "OQMD"}], "energy_above_that_mixture_meV_per_atom": 7}, "notes_on_the_results": {"notes": ["DFT reaches this structure both by itself and after a learned potential has taken the relaxation's first steps. No distortion of lower symmetry was looked for, except any that an order of spins or orbitals brings, so the crystal may be unstable against one.", "Through its 1 Se and 6 S, Ho shares edges with 3 Ho and 3 P, and a corner with 1 P. Through its 1 Se and 3 S, P shares edges with 3 Ho, and a corner with 1 Ho.", "The strongest bonds, judged by their lengths, form layers, and the shortest contact between those is Se–S at 3.63 Å.", "The formation energy is relative to hcp Ho (taken without spin, though weak 5d moments would lower that metal by about 20 meV per atom in r²SCAN with 4f frozen), black P (measured enthalpies usually start from red P or else from white P, which lies higher), trigonal Se and orthorhombic S₈.", "No moments survive from a start with parallel spins.", "The band gap is indirect, from a point near k = (0.46, 0, 0.28) to a point near k = (0.08, 0.03, 0.3). The least direct gap lies at a point near k = (0.15, −0.01, 0.42). Here k is in the reciprocal axes of the conventional cell."]}, "run_times": {"relaxation_and_ground_state": ["The learned potential PET-OMat, first guess at the structure, which DFT may not use (12 atoms): 12 s on 4 vCPUs (Intel Xeon).", "Our DFT code, r²SCAN+rVV10 single point, 2 runs (12 atoms, 32 k-points, spin-polarised): 14 to 24 s each on 16 vCPUs (Intel Xeon).", "Our DFT code, r²SCAN+rVV10 relaxation, 5 runs (12 atoms): from 3 s (36 k-points, 2 steps) to 46 s (32 k-points, 11 steps) on 16 vCPUs, summing to 77 s.", "Our DFT code, r²SCAN+rVV10 single point with band energies, 3 runs (12 atoms, 36 k-points): from 7 s (bands at 130 k-points) to 9 s (bands at 30 k-points) on 16 vCPUs, summing to 25 s.", "Together these used 38 vCPU-minutes."]}}